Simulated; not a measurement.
{"formula": "NiInGa", "space_group": "F-43m", "property": "optical response and colour of a metal", "method": {"name": "r²SCAN", "program": "dft", "known_error": "In our tests on 21 metals, its reflectance near 633 nm missed the measured one by 4 percentage points in the median, but by 19 to 28 in copper, TiN and AuAl₂, and in an earlier test by 38 in VN."}, "notes": ["The spectrum is that of independent particles, without local fields or spin–orbit coupling. The free electrons' damping isn't calculated, but taken as 0.1 eV. The transitions between bands are smeared by 0.1 eV, and their lifetimes, which would smooth peaks and dips, are left out.", "A reflectance is a flat surface's at normal incidence, and the colour is that of its mirror reflection in daylight. They and ε are means over polarisations. The film is free-standing and has that mean ε, and the sunlight is AM1.5G. The sphere is far smaller than the wavelength, and a value for a range is a mean over photon energy. The dip is the lowest clear local minimum from 390 to 750 nm, and its place is only rough.", "The lowest plasmon is taken as the first energy at which ε₁ rises through zero with an ε₂ under 2, or under 5 if that zero is sharp. The strongest peak of energy loss can lie far higher. Over 8 eV ε₁ often grazes zero, so the plasmon can be many eV wide, and another zero could have counted. Its energy hasn't been tested against measurement."], "structure": {"cell": {"a": 5.915}, "sites": [["Ni", "4a", 0, 0, 0], ["In", "4c", 0.25, 0.25, 0.25], ["Ga", "4d", 0.75, 0.75, 0.75]], "relaxed_in": "r²SCAN", "starting_structure": "a calculated one from the Open Quantum Materials Database"}, "values": {"unscreened_plasma_energy_of_free_electrons_eV": 8.03, "lowest_plasmon_eV": 13.57, "interband_onset_eV": null, "reflectance_percent": {"450 nm": 63, "550 nm": 45, "633 nm": 52, "650 nm": 54}, "permittivity_at_633_nm": {"ε1": -3.5, "ε2": 11}, "dip_in_reflectance": {"wavelength_nm": 540, "reflectance_percent": 45}, "interband_ε2": {"0.5 eV": 21, "0.75 eV": 29, "1 eV": 12, "1.25 eV": 5.9, "1.5 eV": 5.8, "2 eV": 11, "3 eV": 16, "5 eV": 6.3}, "plasmonic_quality_−ε1/ε2_at_633_nm": 0.31, "colour_CIELAB": {"L*": 74, "a*": 10, "b*": -14, "C*": 17}, "sunlight_absorbed_by_an_opaque_piece_percent": 29, "daylight_through_a_10_nm_film_percent": 32, "absorption_of_a_small_sphere_in_water_um2_per_um3": {"400 to 700 nm": 15, "700 to 1350 nm": 4.7}, "mean_interband_ε2_from_800_to_2500_nm": 14}, "ground_state": {"method": "r²SCAN", "program": "dft", "energy_above_hull_meV_per_atom": 102, "magnetic_order": "none"}, "notes_on_the_results": {"notes": ["The mean ε₁ first rises through zero at 2.17 eV, but with an ε₂ of 12 that is too damped to count as a plasmon. The lowest zero that is sharp, or has little loss, is the plasmon at 13.57 eV.", "Up to 8 eV, the mean ε₂ of the transitions between bands has a local peak of 26 at 2.7 eV. It is already over 1 at 0.3 eV, the lowest energy that is looked at, so no onset is given. A clear window, in which it stays under 1 just above the plasmon, is looked for only where the plasmon lies under 5 eV.", "Between 0.5 and 5 eV, a small sphere of it in water absorbs with its most prominent peak at 1.99 eV, where its cross-section for each volume is 19 μm² per μm³ and ε is −3.0 + 11i. By 5 eV that cross-section has risen further, to 84. The sphere's plasmon needs ε₁ near −3.5 and a small ε₂."]}, "run_times": {"this_property": ["r²SCAN single point with independent-particle optics (3 atoms, 11×11×11 k-mesh, 45 bands, k·p interpolation between the k-points): 18 s on 4 vCPUs (AMD EPYC)."]}}